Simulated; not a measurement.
{"formula": "Cs3RbHg2Cl8", "space_group": "P-3m1", "property": "effective masses", "method": {"name": "r²SCAN+rVV10 without spin–orbit coupling or phonons, as the bare bands' conductivity masses, averaged over each edge's carriers at 300 K", "program": "The DFT code and BoltzTraP2 26.3.1", "known_error": "We have no test on bands as narrow as its holes', whose masses depend strongly on the functional, and whose real carriers often hop as small polarons, while in our tests the electrons' masses of 12 semiconductors were 8% off HSE06's."}, "notes": ["A carrier's mass is the harmonic mean over directions.", "The distance to the next band is the least at one k-point, among the states within 0.1 eV of the edge.", "Spin–orbit coupling on its heavy atoms can change the masses markedly.", "Spin–orbit coupling splits a degenerate valence top, and can make the holes' density-of-states mass lighter.", "The remaining notes are on the crystal's structure and ground state.", "The gap of a halide in r²SCAN+rVV10 is typically 25 to 35% too narrow, by our tests."], "structure": {"cell": {"a": 7.647, "c": 9.994}, "sites": [["Cs", "1a", 0, 0, 0], ["Cs", "2d", "1/3", "2/3", 0.4011], ["Rb", "1b", 0, 0, 0.5], ["Hg", "2d", "1/3", "2/3", 0.8349], ["Cl", "2d", "1/3", "2/3", 0.0736], ["Cl", "6i", 0.1699, 0.8301, 0.7032]], "relaxed_in": "r²SCAN+rVV10", "starting_structure": "a calculated one from the Alexandria database"}, "values": {"electron_mass_mₑ": 0.65, "electron_masses_by_direction_mₑ": {"in the ab plane": 0.64, "along c": 0.68}, "electron_density_of_states_mass_mₑ": 0.62, "effective_density_of_conduction_states_at_300_K_per_cm3": 1.2e+19, "conduction_bottom_at": "Γ", "distance_to_the_next_conduction_band_eV": 0.52, "hole_mass_mₑ": 4.3, "hole_masses_by_direction_mₑ": {"in the ab plane": 3.3, "along c": 12}, "hole_density_of_states_mass_mₑ": 6.6, "effective_density_of_valence_states_at_300_K_per_cm3": 4.3e+20, "valence_top_at": "Γ", "distance_to_the_next_valence_band_eV": 0.0}, "ground_state": {"method": "r²SCAN+rVV10", "program": "dft", "energy_above_hull_meV_per_atom": 76, "magnetic_order": "none"}, "notes_on_the_results": {"notes": ["Two bands meet at the valence top, to within 5 meV."]}, "run_times": {"this_property": ["r²SCAN+rVV10 single point with band energies, 5 runs (14 atoms, 18 k-points): from 4 s (bands at 24 k-points) to 31 s (bands at 320 k-points) on 16 vCPUs, summing to 97 s.", "BoltzTraP2, band interpolation and Boltzmann transport (14 atoms, 9 bands, 215 irreducible k-points): 5 s on 4 vCPUs (AMD EPYC).", "Together these used 26 vCPU-minutes."]}}